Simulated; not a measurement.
{"formula": "La8AsP3S4", "space_group": "R-3m", "property": "relaxed structure and formation energy", "method": {"name": "r²SCAN+rVV10", "program": "dft"}, "notes": ["A learned potential took the relaxation's first steps, and DFT finished it. No distortion of lower symmetry was looked for, except any that an order of spins or orbitals brings, so the crystal may be unstable against one.", "The hull is built from a list of measured and predicted phases of these elements, in the same method. Most of those were relaxed by a learned potential and then loosely by DFT, which in a few left the potential's cell as it was.", "The states at the Fermi level are averaged over about 0.1 eV.", "A label such as La1 counts that element's sites, in the structure's order.", "Our list of phases has no other structure of this formula, so none was compared."], "structure": {"cell": {"a": 8.465, "c": 20.647}, "sites": [["La", "6c", 0, 0, 0.2517], ["La", "18h", 0.1649, 0.8351, 0.5842], ["As", "3a", 0, 0, 0], ["P", "9e", 0.5, 0, 0], ["S", "3b", 0, 0, 0.5], ["S", "9d", 0.5, 0, 0.5]], "relaxed_in": "r²SCAN+rVV10", "before_relaxation": {"source": "a calculated one from the Alexandria database", "space_group": "R-3m", "cell": {"a": 8.478, "c": 20.692}, "sites": [["La", "6c", 0, 0, 0.252], ["La", "18h", 0.1646, 0.8354, 0.5843], ["As", "3a", 0, 0, 0], ["P", "9e", 0.5, 0, 0], ["S", "3b", 0, 0, 0.5], ["S", "9d", 0.5, 0, 0.5]]}}, "values": {"formation_energy_eV_per_atom": -2.191, "energy_above_hull_meV_per_atom": 3, "cohesive_energy_eV_per_atom": 5.93, "band_gap_eV": 0.0, "states_at_fermi_level_per_eV_per_atom": 0.38, "unenhanced_sommerfeld_coefficient_mJ_per_K2_per_mol_of_atoms": 0.9, "density_g_per_cm3": 5.47, "volume_Å3_per_atom": 26.69, "magnetic_order": "none", "dimensions_of_bonding": 3, "is_polar": false, "nearest_neighbours_Å": {"La–P": 2.97, "La–S": 2.98, "La–As": 3.0}, "neighbours": {"La1": "3 P at 2.97 Å and 3 S at 3.01 Å [LaP₃S₃ octahedron]", "La2": "2 P at 2.97 Å, 3 S (1 at 2.98 and 2 at 3.01 Å) and 1 As at 3.00 Å [LaP₂S₃As octahedron]", "As": "6 La at 3.00 Å", "P": "6 La at 2.97 Å", "S1": "6 La at 2.98 Å", "S2": "6 La at 3.01 Å"}, "lowest_mixture_of_other_formulas": [{"formula": "La2PS", "space_group": "R-3m", "share_of_atoms": 0.625, "formation_energy_eV_per_atom": -2.199, "structure_is_by_analogy": true}, {"formula": "La3As2S", "space_group": "Immm", "share_of_atoms": 0.188, "formation_energy_eV_per_atom": -2.078, "structure_is_from": "Alexandria"}, {"formula": "La3PS2", "space_group": "Immm", "share_of_atoms": 0.188, "formation_energy_eV_per_atom": -2.296, "structure_is_from": "Alexandria"}], "energy_above_that_mixture_meV_per_atom": 3}, "notes_on_the_results": {"notes": ["Through its 3 P and 3 S, La1 shares edges with 12 La, and corners with 6 La (La–P/S–La 180°). Through its 1 As, 2 P and 3 S, La2 shares edges with 12 La, and corners with 6 La (La–P/S/As–La 180°).", "The formation energy is relative to double hcp La, grey As, black P (measured enthalpies usually start from red P or else from white P, which lies higher) and orthorhombic S₈.", "No lower state came from starting with parallel spins. The first, coarse run had moments, which died in the relaxation."], "on_the_method": {"known_error": "On compounds with a large volume per atom in our tests, it missed measured formation enthalpies by 0.06 eV per atom and volumes by 1.7% on average. Its competing phases and elements may have used any of our builds. Put on one zero, their energies agreed within 0.13 meV per atom in nine of ten, but about one magnetic run in fifty ended in another state."}}, "run_times": {"relaxation_and_ground_state": ["The learned potential PET-MAD, first guess at the structure, which DFT may not use (16 atoms): 20 s on 4 vCPUs (AMD EPYC).", "r²SCAN+rVV10 single point, 2 runs (16 atoms): 19 s (108 k-points, light settings) and 27 s (3×3×3 k-mesh, spin-polarised) on 4 vCPUs (AMD EPYC).", "r²SCAN+rVV10 single point, 3 runs (16 atoms): from 7 s (108 k-points, spin-polarised, light settings) to 19 s (8×8×8 k-mesh) on 16 vCPUs (AMD EPYC), summing to 36 s.", "r²SCAN+rVV10 relaxation, 2 runs (16 atoms, 98 k-points, spin-polarised, 4 steps): 18 to 19 s each on 16 vCPUs (AMD EPYC).", "r²SCAN+rVV10 single point with band energies (16 atoms, 5×5×5 k-mesh, bands at 65 k-points): 19 s on 16 vCPUs (AMD EPYC).", "Together these used 29 vCPU-minutes."]}}